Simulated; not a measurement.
{"formula": "Sc6Pd2In", "space_group": "Immm", "property": "optical response and colour of a metal", "method": {"name": "r²SCAN", "program": "dft", "known_error": "In our tests on 21 metals, its reflectance near 633 nm missed the measured one by 4 percentage points in the median, but by 19 to 28 in copper, TiN and AuAl₂, and in an earlier test by 38 in VN."}, "notes": ["The spectrum is that of independent particles, without local fields or spin–orbit coupling. The free electrons' damping isn't calculated, but taken as 0.1 eV. The transitions between bands are smeared by 0.1 eV, and their lifetimes, which would smooth peaks and dips, are left out.", "A reflectance is a flat surface's at normal incidence, and the colour is that of its mirror reflection in daylight. They and ε are means over polarisations. The film is free-standing and has that mean ε, and the sunlight is AM1.5G. The sphere is far smaller than the wavelength, and a value for a range is a mean over photon energy.", "The lowest plasmon is taken as the first energy at which ε₁ rises through zero with an ε₂ under 2, or under 5 if that zero is sharp. The strongest peak of energy loss can lie far higher. Over 8 eV ε₁ often grazes zero, so the plasmon can be many eV wide, and another zero could have counted. Its energy hasn't been tested against measurement."], "values": {"unscreened_plasma_energy_of_free_electrons_eV": 1.48, "least_unscreened_plasma_energy_over_polarisations_eV": 1.32, "polarisation_of_plasmon_and_onset": "along a", "lowest_plasmon_eV": 12.54, "interband_onset_eV": null, "reflectance_percent": {"450 nm": 45, "550 nm": 52, "633 nm": 57, "650 nm": 57}, "permittivity_at_633_nm": {"ε1": -4.8, "ε2": 18}, "interband_ε2": {"0.5 eV": 67, "0.75 eV": 44, "1 eV": 39, "1.25 eV": 33, "1.5 eV": 27, "2 eV": 17, "3 eV": 9.1, "5 eV": 7.8}, "plasmonic_quality_−ε1/ε2_at_633_nm": 0.28, "colour_CIELAB": {"L*": 78, "a*": 1, "b*": 8, "C*": 8}, "sunlight_absorbed_by_an_opaque_piece_percent": 43, "daylight_through_a_10_nm_film_percent": 31, "width_of_hyperbolic_range_eV": 0.0, "absorption_of_a_small_sphere_in_water_um2_per_um3": {"400 to 700 nm": 22, "700 to 1350 nm": 5.2}, "mean_interband_ε2_from_800_to_2500_nm": 40}, "structure": {"cell": {"a": 8.957, "b": 9.072, "c": 9.671}, "sites": [["Sc", "8l", 0, 0.2948, 0.237], ["Sc", "8m", 0.2077, 0, 0.1737], ["Sc", "8n", 0.2903, 0.3132, 0], ["Pd", "4g", 0, 0.1549, 0], ["Pd", "4i", 0, 0, 0.3612], ["In", "2b", 0, 0.5, 0.5], ["In", "2d", 0.5, 0, 0.5]], "relaxed_in": "r²SCAN", "starting_structure": "a calculated one from the Alexandria database"}, "ground_state": {"method": "r²SCAN", "program": "dft", "energy_above_hull_meV_per_atom": 38, "magnetic_order": "none"}, "notes_on_the_results": {"notes": ["The free electrons' plasma energy is 1.48 eV (1.7 along a, 1.4 along b and 1.3 along c). The plasmon is given for light polarised along a, where the crystal conducts best. That polarisation's ε₁ first rises through zero at 0.89 eV, but with an ε₂ of 30 that is too damped to count as a plasmon. The lowest zero that is sharp, or has little loss, is the plasmon at 12.54 eV.", "For light polarised along a, the ε₂ of the transitions between bands is already over 1 at 0.3 eV, the lowest energy that is looked at, so no onset is given. A clear window, in which it stays under 1 just above the plasmon, is looked for only where the plasmon lies under 5 eV.", "At 633 nm, depending on the polarisation, it reflects 56% along a, 54% along b and 62% along c, a contrast of 8 points.", "The absorption of a small sphere of it in water has no strong, clear peak between 0.5 and 5 eV, but rises to 57 μm² per μm³ by 5 eV. The sphere's plasmon needs ε₁ near −3.5 and a small ε₂.", "From 3.13 eV to 5.14 eV, ε₁ is negative for one polarisation and positive for another, and that is the widest of several such stretches. But to count as hyperbolic it has to be larger in size than ε₂ in both, and no such range is 0.05 eV wide. Within that stretch it comes nearest at 3.76 eV, where ε is 1.8 + 6.9i along a, −0.67 + 8.1i along b and 0.29 + 8.6i along c."]}, "run_times": {"this_property": ["r²SCAN single point with independent-particle optics (18 atoms, 192 k-points, 48-point k-mesh for the optics, 307 bands, k·p interpolation between the k-points): 87 s on 16 vCPUs (AMD EPYC)."]}}